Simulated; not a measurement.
{"series": "on β-Si₃N₄(0001) with 6.0 NH₂ and 6.0 NH per nm²: M(NMe₂)₄ binds at N–H and loses NMe₂ as HNMe₂", "what_changes": "the central atom M", "about": "These values are gathered from the members' own records, and the series may have further members that aren't given here. A pair of members is compared in the methods that have both. The methods disagree on it if two put it in opposite orders, each by more than any stated margin, and it's otherwise too close to tell if one is within that margin. Signs are counted likewise. A percentage is null where the mean size is within the margin. Agreement between methods doesn't show that they're right.", "quantities": [{"quantity": "the barrier from the lowest earlier minimum on the surface to the saddle, in eV", "methods_and_checks": ["Plane-wave PAW DFT on slabs in the DFT code, with no zero-point terms. A learned potential proposed the structures, r²SCAN+rVV10 converged them, and any other method is a single point on those. This sort of step missed our check against measurements. Against 4 measured apparent activation energies, of silanes with silica's OH and of water with Al–CH₃, with zero-point terms added, r²SCAN+rVV10 was off by 0.27 eV on average (31% of their mean size), and too low in 2. On the same structures the error was 0.26 eV (30%) in HSE06-D3(BJ), 0.28 eV (33%) in rev-vdW-DF2, 0.48 eV (56%) in RPBE. Of 5 differences over 0.3 eV between those cases, r²SCAN+rVV10 had the right sign in 3, and was off by 0.45 eV (55%) on average. One reference was measured in supercritical CO₂, and one is our slope through two measured rates. No barrier of a metal precursor, or on a nitride, was checked. As a rough test of energies, one molecule's ligand exchanges in r²SCAN+rVV10 released this share of a whole cycle's measured heat, which includes the film's condensation: 72% for Al₂O₃. RPBE has no dispersion term, so can put a state that dispersion binds, as it does a large adsorbed molecule, far too high. The methods' agreement is therefore also counted without it."], "members": [{"member": "Hf", "r²SCAN+rVV10": 0.75, "HSE06-D3(BJ)": 0.75, "rev-vdW-DF2": 0.8, "RPBE": 1.36, "ωB97M-V": 0.85}, {"member": "Sn", "note": "Its own record lists a doubt.", "r²SCAN+rVV10": 1.0, "HSE06-D3(BJ)": 1.09, "rev-vdW-DF2": 1.05, "RPBE": 1.66, "ωB97M-V": 1.19}, {"member": "Ti", "note": "Its own record lists a doubt.", "r²SCAN+rVV10": 1.2, "HSE06-D3(BJ)": 1.24, "rev-vdW-DF2": 1.23, "RPBE": 1.85, "ωB97M-V": 1.36}, {"member": "V", "note": "Its own record lists a doubt.", "r²SCAN+rVV10": 1.41, "HSE06-D3(BJ)": 1.45, "rev-vdW-DF2": 1.42, "RPBE": 2.24, "ωB97M-V": 1.53}, {"member": "Zr", "r²SCAN+rVV10": 0.69, "HSE06-D3(BJ)": 0.7, "rev-vdW-DF2": 0.74, "RPBE": 1.28, "ωB97M-V": 0.81}], "agreement": {"margin": 0.03, "all methods but RPBE": {"on_each_member's_sign": {"agree": 5, "disagree": 0}, "on_each_pair's_order": {"agree": 10, "disagree": 0}}, "all methods": {"on_each_member's_sign": {"agree": 5, "disagree": 0}, "on_each_pair's_order": {"agree": 10, "disagree": 0}}, "HSE06-D3(BJ) against r²SCAN+rVV10": {"on_each_member's_sign": {"agree": 5, "disagree": 0}, "on_each_pair's_order": {"agree": 10, "disagree": 0}, "mean_difference": 0.036, "mean_absolute_difference_as_percent_of_the_mean_size": 3.6, "mean_absolute_difference_in_changes_between_members_as_percent_of_their_mean_size": 11.1}, "rev-vdW-DF2 against r²SCAN+rVV10": {"on_each_member's_sign": {"agree": 5, "disagree": 0}, "on_each_pair's_order": {"agree": 10, "disagree": 0}, "mean_difference": 0.038, "mean_absolute_difference_as_percent_of_the_mean_size": 3.8, "mean_absolute_difference_in_changes_between_members_as_percent_of_their_mean_size": 5.3}, "ωB97M-V against r²SCAN+rVV10": {"on_each_member's_sign": {"agree": 5, "disagree": 0}, "on_each_pair's_order": {"agree": 10, "disagree": 0}, "mean_difference": 0.138, "mean_absolute_difference_as_percent_of_the_mean_size": 13.7, "mean_absolute_difference_in_changes_between_members_as_percent_of_their_mean_size": 11.6}, "RPBE against r²SCAN+rVV10": {"on_each_member's_sign": {"agree": 5, "disagree": 0}, "on_each_pair's_order": {"agree": 10, "disagree": 0}, "mean_difference": 0.668, "mean_absolute_difference_as_percent_of_the_mean_size": 66.1, "mean_absolute_difference_in_changes_between_members_as_percent_of_their_mean_size": 28.0}}}, {"quantity": "the largest rise on the whole way from the reactants to the products, any desorption included, in eV", "methods_and_checks": ["Plane-wave PAW DFT on slabs in the DFT code, with no zero-point terms. A learned potential proposed the structures, r²SCAN+rVV10 converged them, and any other method is a single point on those. This sort of step missed our check against measurements. Against 4 measured apparent activation energies, of silanes with silica's OH and of water with Al–CH₃, with zero-point terms added, r²SCAN+rVV10 was off by 0.27 eV on average (31% of their mean size), and too low in 2. On the same structures the error was 0.26 eV (30%) in HSE06-D3(BJ), 0.28 eV (33%) in rev-vdW-DF2, 0.48 eV (56%) in RPBE. Of 5 differences over 0.3 eV between those cases, r²SCAN+rVV10 had the right sign in 3, and was off by 0.45 eV (55%) on average. One reference was measured in supercritical CO₂, and one is our slope through two measured rates. No barrier of a metal precursor, or on a nitride, was checked. As a rough test of energies, one molecule's ligand exchanges in r²SCAN+rVV10 released this share of a whole cycle's measured heat, which includes the film's condensation: 72% for Al₂O₃. RPBE has no dispersion term, so can put a state that dispersion binds, as it does a large adsorbed molecule, far too high. The methods' agreement is therefore also counted without it."], "members": [{"member": "Hf", "r²SCAN+rVV10": 0.75, "HSE06-D3(BJ)": 0.75, "rev-vdW-DF2": 0.8, "RPBE": 1.95, "ωB97M-V": 0.85}, {"member": "Sn", "note": "Its own record lists a doubt.", "r²SCAN+rVV10": 1.0, "HSE06-D3(BJ)": 1.09, "rev-vdW-DF2": 1.05, "RPBE": 2.13, "ωB97M-V": 1.19}, {"member": "Ti", "note": "Its own record lists a doubt.", "r²SCAN+rVV10": 1.2, "HSE06-D3(BJ)": 1.24, "rev-vdW-DF2": 1.23, "RPBE": 2.44, "ωB97M-V": 1.36}, {"member": "V", "note": "Its own record lists a doubt.", "r²SCAN+rVV10": 1.41, "HSE06-D3(BJ)": 1.45, "rev-vdW-DF2": 1.42, "RPBE": 2.87, "ωB97M-V": 1.53}, {"member": "Zr", "r²SCAN+rVV10": 0.69, "HSE06-D3(BJ)": 0.7, "rev-vdW-DF2": 0.74, "RPBE": 1.84, "ωB97M-V": 0.81}], "agreement": {"margin": 0.03, "all methods but RPBE": {"on_each_member's_sign": {"agree": 5, "disagree": 0}, "on_each_pair's_order": {"agree": 10, "disagree": 0}}, "all methods": {"on_each_member's_sign": {"agree": 5, "disagree": 0}, "on_each_pair's_order": {"agree": 10, "disagree": 0}}, "HSE06-D3(BJ) against r²SCAN+rVV10": {"on_each_member's_sign": {"agree": 5, "disagree": 0}, "on_each_pair's_order": {"agree": 10, "disagree": 0}, "mean_difference": 0.036, "mean_absolute_difference_as_percent_of_the_mean_size": 3.6, "mean_absolute_difference_in_changes_between_members_as_percent_of_their_mean_size": 11.1}, "rev-vdW-DF2 against r²SCAN+rVV10": {"on_each_member's_sign": {"agree": 5, "disagree": 0}, "on_each_pair's_order": {"agree": 10, "disagree": 0}, "mean_difference": 0.038, "mean_absolute_difference_as_percent_of_the_mean_size": 3.8, "mean_absolute_difference_in_changes_between_members_as_percent_of_their_mean_size": 5.3}, "ωB97M-V against r²SCAN+rVV10": {"on_each_member's_sign": {"agree": 5, "disagree": 0}, "on_each_pair's_order": {"agree": 10, "disagree": 0}, "mean_difference": 0.138, "mean_absolute_difference_as_percent_of_the_mean_size": 13.7, "mean_absolute_difference_in_changes_between_members_as_percent_of_their_mean_size": 11.6}, "RPBE against r²SCAN+rVV10": {"on_each_member's_sign": {"agree": 5, "disagree": 0}, "on_each_pair's_order": {"agree": 10, "disagree": 0}, "mean_difference": 1.24, "mean_absolute_difference_as_percent_of_the_mean_size": 122.4, "mean_absolute_difference_in_changes_between_members_as_percent_of_their_mean_size": 39.7}}}, {"quantity": "the saddle's energy from the gas, in eV", "methods_and_checks": ["Plane-wave PAW DFT on slabs in the DFT code, with no zero-point terms. A learned potential proposed the structures, r²SCAN+rVV10 converged them, and any other method is a single point on those. This sort of step missed our check against measurements. Against 4 measured apparent activation energies, of silanes with silica's OH and of water with Al–CH₃, with zero-point terms added, r²SCAN+rVV10 was off by 0.27 eV on average (31% of their mean size), and too low in 2. On the same structures the error was 0.26 eV (30%) in HSE06-D3(BJ), 0.28 eV (33%) in rev-vdW-DF2, 0.48 eV (56%) in RPBE. Of 5 differences over 0.3 eV between those cases, r²SCAN+rVV10 had the right sign in 3, and was off by 0.45 eV (55%) on average. One reference was measured in supercritical CO₂, and one is our slope through two measured rates. No barrier of a metal precursor, or on a nitride, was checked. As a rough test of energies, one molecule's ligand exchanges in r²SCAN+rVV10 released this share of a whole cycle's measured heat, which includes the film's condensation: 72% for Al₂O₃. RPBE has no dispersion term, so can put a state that dispersion binds, as it does a large adsorbed molecule, far too high. The methods' agreement is therefore also counted without it."], "members": [{"member": "Hf", "r²SCAN+rVV10": -0.17, "HSE06-D3(BJ)": -0.2, "rev-vdW-DF2": 0.04, "RPBE": 1.95, "ωB97M-V": -0.11}, {"member": "Sn", "note": "Its own record lists a doubt.", "r²SCAN+rVV10": 0.09, "HSE06-D3(BJ)": 0.13, "rev-vdW-DF2": 0.26, "RPBE": 2.13, "ωB97M-V": 0.25}, {"member": "Ti", "note": "Its own record lists a doubt.", "r²SCAN+rVV10": 0.33, "HSE06-D3(BJ)": 0.36, "rev-vdW-DF2": 0.51, "RPBE": 2.44, "ωB97M-V": 0.45}, {"member": "V", "note": "Its own record lists a doubt.", "r²SCAN+rVV10": 0.76, "HSE06-D3(BJ)": 0.76, "rev-vdW-DF2": 0.91, "RPBE": 2.73, "ωB97M-V": 0.83}, {"member": "Zr", "r²SCAN+rVV10": -0.24, "HSE06-D3(BJ)": -0.27, "rev-vdW-DF2": -0.04, "RPBE": 1.84, "ωB97M-V": -0.17}], "agreement": {"margin": 0.03, "all methods but RPBE": {"on_each_member's_sign": {"agree": 4, "disagree": 1}, "on_each_pair's_order": {"agree": 10, "disagree": 0}}, "all methods": {"on_each_member's_sign": {"agree": 3, "disagree": 2}, "on_each_pair's_order": {"agree": 10, "disagree": 0}}, "HSE06-D3(BJ) against r²SCAN+rVV10": {"on_each_member's_sign": {"agree": 5, "disagree": 0}, "on_each_pair's_order": {"agree": 10, "disagree": 0}, "mean_difference": 0.002, "mean_absolute_difference_as_percent_of_the_mean_size": 8.2, "mean_absolute_difference_in_changes_between_members_as_percent_of_their_mean_size": 8.0}, "rev-vdW-DF2 against r²SCAN+rVV10": {"on_each_member's_sign": {"agree": 4, "disagree": 1}, "on_each_pair's_order": {"agree": 10, "disagree": 0}, "mean_difference": 0.182, "mean_absolute_difference_as_percent_of_the_mean_size": 57.2, "mean_absolute_difference_in_changes_between_members_as_percent_of_their_mean_size": 6.0}, "ωB97M-V against r²SCAN+rVV10": {"on_each_member's_sign": {"agree": 5, "disagree": 0}, "on_each_pair's_order": {"agree": 10, "disagree": 0}, "mean_difference": 0.096, "mean_absolute_difference_as_percent_of_the_mean_size": 30.2, "mean_absolute_difference_in_changes_between_members_as_percent_of_their_mean_size": 10.0}, "RPBE against r²SCAN+rVV10": {"on_each_member's_sign": {"agree": 3, "disagree": 2}, "on_each_pair's_order": {"agree": 10, "disagree": 0}, "mean_difference": 2.06, "mean_absolute_difference_as_percent_of_the_mean_size": 649.1, "mean_absolute_difference_in_changes_between_members_as_percent_of_their_mean_size": 14.8}}}, {"quantity": "the adsorption energy, in eV", "methods_and_checks": ["Plane-wave PAW DFT on slabs in the DFT code, with no zero-point terms. A learned potential proposed the structures, r²SCAN+rVV10 converged them, and any other method is a single point on those. This sort of step missed our check against measurements. Against 4 measured apparent activation energies, of silanes with silica's OH and of water with Al–CH₃, with zero-point terms added, r²SCAN+rVV10 was off by 0.27 eV on average (31% of their mean size), and too low in 2. On the same structures the error was 0.26 eV (30%) in HSE06-D3(BJ), 0.28 eV (33%) in rev-vdW-DF2, 0.48 eV (56%) in RPBE. Of 5 differences over 0.3 eV between those cases, r²SCAN+rVV10 had the right sign in 3, and was off by 0.45 eV (55%) on average. One reference was measured in supercritical CO₂, and one is our slope through two measured rates. No barrier of a metal precursor, or on a nitride, was checked. As a rough test of energies, one molecule's ligand exchanges in r²SCAN+rVV10 released this share of a whole cycle's measured heat, which includes the film's condensation: 72% for Al₂O₃. RPBE has no dispersion term, so can put a state that dispersion binds, as it does a large adsorbed molecule, far too high. The methods' agreement is therefore also counted without it."], "members": [{"member": "Hf", "r²SCAN+rVV10": -0.92, "HSE06-D3(BJ)": -0.95, "rev-vdW-DF2": -0.75, "RPBE": 0.59, "ωB97M-V": -0.96}, {"member": "Sn", "note": "Its own record lists a doubt.", "r²SCAN+rVV10": -0.91, "HSE06-D3(BJ)": -0.96, "rev-vdW-DF2": -0.79, "RPBE": 0.46, "ωB97M-V": -0.94}, {"member": "Ti", "note": "Its own record lists a doubt.", "r²SCAN+rVV10": -0.87, "HSE06-D3(BJ)": -0.89, "rev-vdW-DF2": -0.71, "RPBE": 0.59, "ωB97M-V": -0.91}, {"member": "V", "note": "Its own record lists a doubt.", "r²SCAN+rVV10": -0.65, "HSE06-D3(BJ)": -0.69, "rev-vdW-DF2": -0.52, "RPBE": 0.49, "ωB97M-V": -0.7}, {"member": "Zr", "r²SCAN+rVV10": -0.94, "HSE06-D3(BJ)": -0.98, "rev-vdW-DF2": -0.78, "RPBE": 0.56, "ωB97M-V": -0.98}], "agreement": {"margin": 0.03, "all methods but RPBE": {"on_each_member's_sign": {"agree": 5, "disagree": 0}, "on_each_pair's_order": {"agree": 6, "disagree": 0, "too_close_to_tell": 4}}, "all methods": {"on_each_member's_sign": {"agree": 0, "disagree": 5}, "on_each_pair's_order": {"agree": 0, "disagree": 4, "too_close_to_tell": 6}}, "HSE06-D3(BJ) against r²SCAN+rVV10": {"on_each_member's_sign": {"agree": 5, "disagree": 0}, "on_each_pair's_order": {"agree": 7, "disagree": 0, "too_close_to_tell": 3}, "mean_difference": -0.036, "mean_absolute_difference_as_percent_of_the_mean_size": 4.2, "mean_absolute_difference_in_changes_between_members_as_percent_of_their_mean_size": 11.1}, "rev-vdW-DF2 against r²SCAN+rVV10": {"on_each_member's_sign": {"agree": 5, "disagree": 0}, "on_each_pair's_order": {"agree": 7, "disagree": 0, "too_close_to_tell": 3}, "mean_difference": 0.148, "mean_absolute_difference_as_percent_of_the_mean_size": 17.2, "mean_absolute_difference_in_changes_between_members_as_percent_of_their_mean_size": 20.6}, "ωB97M-V against r²SCAN+rVV10": {"on_each_member's_sign": {"agree": 5, "disagree": 0}, "on_each_pair's_order": {"agree": 6, "disagree": 0, "too_close_to_tell": 4}, "mean_difference": -0.04, "mean_absolute_difference_as_percent_of_the_mean_size": 4.7, "mean_absolute_difference_in_changes_between_members_as_percent_of_their_mean_size": 6.3}, "RPBE against r²SCAN+rVV10": {"on_each_member's_sign": {"agree": 0, "disagree": 5}, "on_each_pair's_order": {"agree": 1, "disagree": 3, "too_close_to_tell": 6}, "mean_difference": 1.4, "mean_absolute_difference_as_percent_of_the_mean_size": 162.7, "mean_absolute_difference_in_changes_between_members_as_percent_of_their_mean_size": 138.1}}}, {"quantity": "the reaction energy, in eV", "methods_and_checks": ["Plane-wave PAW DFT on slabs in the DFT code, with no zero-point terms. A learned potential proposed the structures, r²SCAN+rVV10 converged them, and any other method is a single point on those. This sort of step missed our check against measurements. Against 4 measured apparent activation energies, of silanes with silica's OH and of water with Al–CH₃, with zero-point terms added, r²SCAN+rVV10 was off by 0.27 eV on average (31% of their mean size), and too low in 2. On the same structures the error was 0.26 eV (30%) in HSE06-D3(BJ), 0.28 eV (33%) in rev-vdW-DF2, 0.48 eV (56%) in RPBE. Of 5 differences over 0.3 eV between those cases, r²SCAN+rVV10 had the right sign in 3, and was off by 0.45 eV (55%) on average. One reference was measured in supercritical CO₂, and one is our slope through two measured rates. No barrier of a metal precursor, or on a nitride, was checked. As a rough test of energies, one molecule's ligand exchanges in r²SCAN+rVV10 released this share of a whole cycle's measured heat, which includes the film's condensation: 72% for Al₂O₃. RPBE has no dispersion term, so can put a state that dispersion binds, as it does a large adsorbed molecule, far too high. The methods' agreement is therefore also counted without it."], "members": [{"member": "Hf", "r²SCAN+rVV10": -0.65, "HSE06-D3(BJ)": -0.75, "rev-vdW-DF2": -0.46, "RPBE": 0.68, "ωB97M-V": -0.79}, {"member": "Sn", "note": "Its own record lists a doubt.", "r²SCAN+rVV10": -0.69, "HSE06-D3(BJ)": -0.84, "rev-vdW-DF2": -0.58, "RPBE": 0.3, "ωB97M-V": -0.75}, {"member": "Ti", "note": "Its own record lists a doubt. In RPBE another of its products lies lower.", "r²SCAN+rVV10": -0.36, "HSE06-D3(BJ)": -0.5, "rev-vdW-DF2": -0.2, "RPBE": 0.72, "ωB97M-V": -0.46}, {"member": "V", "note": "Its own record lists a doubt.", "r²SCAN+rVV10": -0.22, "HSE06-D3(BJ)": -0.39, "rev-vdW-DF2": -0.12, "RPBE": 0.72, "ωB97M-V": -0.33}, {"member": "Zr", "r²SCAN+rVV10": -0.67, "HSE06-D3(BJ)": -0.76, "rev-vdW-DF2": -0.48, "RPBE": 0.69, "ωB97M-V": -0.8}], "agreement": {"margin": 0.03, "all methods but RPBE": {"on_each_member's_sign": {"agree": 5, "disagree": 0}, "on_each_pair's_order": {"agree": 7, "disagree": 2, "too_close_to_tell": 1}}, "all methods": {"on_each_member's_sign": {"agree": 0, "disagree": 5}, "on_each_pair's_order": {"agree": 4, "disagree": 2, "too_close_to_tell": 4}}, "HSE06-D3(BJ) against r²SCAN+rVV10": {"on_each_member's_sign": {"agree": 5, "disagree": 0}, "on_each_pair's_order": {"agree": 8, "disagree": 0, "too_close_to_tell": 2}, "mean_difference": -0.13, "mean_absolute_difference_as_percent_of_the_mean_size": 25.1, "mean_absolute_difference_in_changes_between_members_as_percent_of_their_mean_size": 16.8}, "rev-vdW-DF2 against r²SCAN+rVV10": {"on_each_member's_sign": {"agree": 5, "disagree": 0}, "on_each_pair's_order": {"agree": 8, "disagree": 0, "too_close_to_tell": 2}, "mean_difference": 0.15, "mean_absolute_difference_as_percent_of_the_mean_size": 29.0, "mean_absolute_difference_in_changes_between_members_as_percent_of_their_mean_size": 20.8}, "ωB97M-V against r²SCAN+rVV10": {"on_each_member's_sign": {"agree": 5, "disagree": 0}, "on_each_pair's_order": {"agree": 7, "disagree": 1, "too_close_to_tell": 2}, "mean_difference": -0.108, "mean_absolute_difference_as_percent_of_the_mean_size": 20.8, "mean_absolute_difference_in_changes_between_members_as_percent_of_their_mean_size": 15.2}, "RPBE against r²SCAN+rVV10": {"on_each_member's_sign": {"agree": 0, "disagree": 5}, "on_each_pair's_order": {"agree": 5, "disagree": 0, "too_close_to_tell": 5}, "mean_difference": 1.14, "mean_absolute_difference_as_percent_of_the_mean_size": 220.1, "mean_absolute_difference_in_changes_between_members_as_percent_of_their_mean_size": 94.4}}}]}